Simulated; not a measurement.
{"formula": "C10H18Cu3N4O16P4", "space_group": "P-1", "property": "orbital make-up of the electronic states", "method": {"name": "r²SCAN+rVV10, with Löwdin's projections of the states", "program": "our DFT code", "known_error": "In our tests on 61 crystals, our DFT code and VASP agreed within 0.05 eV on a centre and 1 point on a share nine times in ten, but another choice of orbitals often changes a share by 10 to 60% of itself, and typically moves a centre by 0.1 eV, or by 0.3 for an early metal's d and 0.7 for a metal's p."}, "notes": ["Our DFT code projects the states on free atoms' orbitals, made orthogonal by Löwdin's method, and our own script averages over energy, so counts and shares are approximate.", "A shell's centre is the mean energy of the middle 80% of its filled states, over all its element's atoms, and its marks are the means around their 10% and 90% points. Its count includes its share of the bonds, so a formally empty shell has one too.", "Energies are from the valence-band top, and states are counted down to −12 eV. A shell may have gaps between its marks, so its centre is a mean and needn't be a level. Weight in a distant band can pull a mark far out, and the centre too.", "The shares of the highest filled and the lowest empty state are means over any states that are degenerate with them. Those within 0.3 eV can differ, since a flatter band nearby can outweigh that state.", "The rest of the states lies in shells that aren't named, such as most elements' outer s, or in no orbital, as between the atoms. Most metals' empty p shells aren't projected on, so their neighbours' counts and shares take in part of that weight.", "The remaining notes are on the crystal's structure and ground state.", "r²SCAN binds monovalent Cu in oxides too weakly against divalent Cu and the metal, by about 0.1 eV for each Cu atom in our test against measurement. So it makes Cu₂O unstable against CuO and Cu, though the real one is stable.", "Without a U, the gap in r²SCAN+rVV10 of a compound with moments on an open d shell can be several times too narrow.", "r²SCAN+rVV10 can choose the wrong magnetic order, or give one to a crystal that really has none."], "caution": "Some of these results are doubtful; see the notes after them.", "structure": {"cell": {"a": 7.274, "b": 8.136, "c": 9.509, "alpha": 105.23, "beta": 107.3, "gamma": 100.9}, "sites": [["N", "2i", 0.143, 0.4171, 0.9035], ["N", "2i", 0.2704, 0.6326, 0.8377], ["H", "2i", -0.0199, 0.0033, 0.6933], ["H", "2i", 0.0438, 0.5655, 0.6126], ["H", "2i", 0.1119, 0.724, 0.3116], ["H", "2i", 0.1266, 0.3387, 0.971], ["H", "2i", 0.2138, 0.0575, 0.7314], ["H", "2i", 0.3081, 0.5825, 0.5223], ["H", "2i", 0.3108, 0.8918, 0.8476], ["H", "2i", 0.4085, 0.6232, 0.0679], ["H", "2i", 0.4755, 0.1539, 0.0379], ["Cu", "1a", 0, 0, 0], ["Cu", "2i", 0.4188, 0.2455, 0.5675], ["C", "2i", 0.0192, 0.3891, 0.7537], ["C", "2i", 0.0981, 0.5267, 0.7129], ["C", "2i", 0.2932, 0.5649, 0.9527], ["C", "2i", 0.4006, 0.7989, 0.8493], ["C", "2i", 0.4841, 0.7833, 0.718], ["P", "2i", 0.3357, 0.3491, 0.2735], ["P", "2i", 0.3786, 0.9907, 0.2633], ["O", "2i", 0.1111, 0.032, 0.7751], ["O", "2i", 0.1539, 0.2487, 0.1225], ["O", "2i", 0.2137, 0.9098, 0.1015], ["O", "2i", 0.2933, 0.3667, 0.4254], ["O", "2i", 0.2953, 0.0212, 0.3959], ["O", "2i", 0.3286, 0.7122, 0.5655], ["O", "2i", 0.4345, 0.5296, 0.2682], ["O", "2i", 0.4723, 0.1198, 0.7179]], "relaxed_in": "r²SCAN+rVV10", "starting_structure": "a measured one from the Crystallography Open Database"}, "values": {"filled_shells": {"N 2p": {"electrons_per_atom": 3.3, "centre_eV": -6.19, "lower_mark_eV": -10.8, "upper_mark_eV": -2.0}, "H 1s": {"electrons_per_atom": 0.5, "centre_eV": -6.76, "lower_mark_eV": -10.0, "upper_mark_eV": -4.0}, "Cu 3d": {"electrons_per_atom": 9.2, "centre_eV": -1.81, "lower_mark_eV": -4.4, "upper_mark_eV": -0.5}, "C 2p": {"electrons_per_atom": 2.8, "centre_eV": -5.34, "lower_mark_eV": -9.7, "upper_mark_eV": -0.7}, "P 3p": {"electrons_per_atom": 1.3, "centre_eV": -5.6, "lower_mark_eV": -8.7, "upper_mark_eV": -2.4}, "O 2p": {"electrons_per_atom": 5.0, "centre_eV": -3.5, "lower_mark_eV": -7.3, "upper_mark_eV": -0.9}}, "shares_within_0.3_eV_of_the_valence_band_top_percent": {"O 2p": 43, "Cu 3d": 42, "C 2p": 9, "P 3p": 1, "N 2p": 1, "the rest": 4}, "shares_within_0.3_eV_of_the_conduction_band_bottom_percent": {"Cu 3d": 65, "O 2p": 26, "P 3p": 2, "C 2p": 1, "the rest": 6}, "shares_of_the_highest_filled_state_percent": {"Cu 3d": 59, "O 2p": 32, "C 2p": 3, "the rest": 5}, "shares_of_the_lowest_empty_state_percent": {"Cu 3d": 66, "O 2p": 25, "P 3p": 2, "the rest": 6}, "other_spins_edge_below_the_valence_band_top_eV": 0.09, "other_spins_edge_above_the_conduction_band_bottom_eV": 0.27, "top_and_bottom_have_opposite_spins": true}, "ground_state": {"method": "r²SCAN+rVV10", "program": "our DFT code", "energy_above_hull_meV_per_atom": 209, "magnetic_order": "ferrimagnetic", "kind_of_order_is_decided_in_this_method": false}, "notes_on_the_results": {"notes": ["What a shell has below the lowest energy that is counted, as in the 2s bands of N, O and F, is left out, so its count can be short. That limit may run through a band here, so the marks and centres of N 2p and H 1s may depend on it.", "The remaining notes are on the crystal's structure and ground state.", "The magnetic order is undecided, since the lowest states are too close to rank with confidence."]}, "run_times": {"this_property": ["Our DFT code, r²SCAN+rVV10 single point with density of states (55 atoms, 48 k-points, 504-point k-mesh for the density of states, spin-polarised): 10 min on 16 vCPUs (AMD EPYC)."]}}